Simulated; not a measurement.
{"formula": "YZr2N3", "space_group": "P-3m1", "property": "electric field gradients and quadrupole couplings", "method": {"name": "r²SCAN", "program": "dft", "known_error": "In our tests on 74 crystals, 83 quadrupole couplings of various elements lay typically 10% from the measured ones, and within 25% four times in five, though small ones can be far off."}, "notes": ["The gradients are for atoms at rest. Vzz is the tensor's principal value of largest size. A coupling is the size of eQVzz/h, for the isotope's tabulated quadrupole moment Q (Stone, IAEA, INDC(NDS)-0833, 2021). A site's number counts its element's sites in the structure's order."], "caution": "Some of these results are doubtful; see the notes after them.", "values": {"sites": {"Y": {"Vzz_1e21_V_per_m2": -3.06, "asymmetry": 0.0}, "Zr": {"Vzz_1e21_V_per_m2": 0.56, "asymmetry": 0.0, "isotope": "91Zr", "quadrupole_coupling_size_MHz": 2.39, "highest_NQR_line_MHz": 0.716}, "N1": {"Vzz_1e21_V_per_m2": -0.19, "asymmetry": 0.0, "Vzz_axis": "along c", "isotope": "14N", "quadrupole_coupling_size_MHz": 0.092, "highest_NQR_line_MHz": 0.069}, "N2": {"Vzz_1e21_V_per_m2": -0.04, "asymmetry": 0.0, "Vzz_axis": "along c", "isotope": "14N", "quadrupole_coupling_size_MHz": 0.02, "highest_NQR_line_MHz": 0.015}}}, "structure": {"cell": {"a": 3.297, "c": 8.135}, "sites": [["Y", "1a", 0, 0, 0], ["Zr", "2d", "1/3", "2/3", 0.3393], ["N", "1b", 0, 0, 0.5], ["N", "2d", "1/3", "2/3", 0.8187]], "relaxed_in": "r²SCAN", "starting_structure": "a calculated one from the Open Quantum Materials Database"}, "ground_state": {"method": "r²SCAN", "program": "dft", "energy_above_hull_meV_per_atom": 9, "magnetic_order": "none"}, "notes_on_the_results": {"notes": ["At N1, a coarser mesh of k-points changes the gradient by 15%.", "At N2, a coarser mesh of k-points changes the gradient by 21%.", "By Löwdin's projections, N1's p orbital along the axis of Vzz holds 1.43 electrons, and the two across it 1.42 each on average; N2's p orbital along the axis of Vzz holds 1.43 electrons, and the two across it 1.42 each on average. These counts move charge from anions to cations, so they compare only between sites with like neighbours, and to about 0.03 electron. In our tests an imbalance of under 0.2 electron followed the gradient poorly.", "At Y and Zr, a coarser mesh of k-points may change the gradient by up to a quarter, or by 0.04 × 10²¹ V/m² where it is small."]}, "run_times": {"this_property": ["r²SCAN single point with electric field gradients (6 atoms, 6,250 k-points): 8 s on 16 vCPUs (AMD EPYC).", "r²SCAN single point with electric field gradients (6 atoms, 2,888 k-points): 18 s on 4 vCPUs (AMD EPYC).", "r²SCAN single point (6 atoms, 1,125 k-points): 10 s on 4 vCPUs (AMD EPYC).", "Together these used 4.0 vCPU-minutes."]}}